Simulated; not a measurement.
{"formula": "Rb3Al2(PO4)3", "space_group": "Cmc2_1", "property": "orbital make-up of the electronic states", "method": {"name": "r²SCAN, with Löwdin's projections of the states", "program": "our DFT code", "known_error": "In our tests on 61 crystals, our DFT code and VASP agreed within 0.05 eV on a centre and 1 point on a share nine times in ten, but another choice of orbitals often changes a share by 10 to 60% of itself, and typically moves a centre by 0.1 eV, or by 0.3 for an early metal's d and 0.7 for a metal's p."}, "notes": ["Our DFT code projects the states on free atoms' orbitals, made orthogonal by Löwdin's method, and our own script averages over energy, so counts and shares are approximate.", "A shell's centre is the mean energy of the middle 80% of its filled states, over all its element's atoms, and its marks are the means around their 10% and 90% points. Its count includes its share of the bonds, so a formally empty shell has one too.", "What a shell has below the lowest energy that is counted, as in the 2s bands of N, O and F, is left out, so its count can be short.", "Energies are from the valence-band top, and states are counted down to −12 eV, or −17 for Rb 4p. A shell may have gaps between its marks, so its centre is a mean and needn't be a level. Weight in a distant band can pull a mark far out, and the centre too.", "The shares of the highest filled and the lowest empty state are means over any states that are degenerate with them. Those within 0.3 eV can differ, since a flatter band nearby can outweigh that state.", "These states are calculated without spin–orbit coupling, which would split Rb 4p.", "The remaining notes are on the crystal's structure and ground state.", "A real form can lie above another if it is made at high pressure or temperature. DFT can also misrank two forms, as r²SCAN puts rutile above anatase, and hcp Co above bcc.", "The gap in r²SCAN is typically 20 to 30% too narrow, by our tests."], "caution": "Some of these results are doubtful; see the notes after them.", "structure": {"cell": {"a": 17.154, "b": 8.56, "c": 8.904}, "sites": [["Rb", "4a", 0, 0.1457, 0], ["Rb", "8b", 0.1137, 0.4482, 0.307], ["Al", "8b", 0.1675, 0.1565, 0.6539], ["P", "4a", 0, 0.2704, 0.5912], ["P", "8b", 0.2053, 0.1687, 0.9912], ["O", "4a", 0, 0.1938, 0.4387], ["O", "4a", 0, 0.4468, 0.5887], ["O", "8b", 0.0713, 0.2108, 0.6893], ["O", "8b", 0.1541, 0.3068, 0.0186], ["O", "8b", 0.1688, 0.0195, 0.059], ["O", "8b", 0.2111, 0.3115, 0.5561], ["O", "8b", 0.2181, 0.1332, 0.8221]], "relaxed_in": "r²SCAN", "starting_structure": "a measured one from the Crystallography Open Database"}, "values": {"filled_shells": {"Rb 4p": {"electrons_per_atom": 6.0, "centre_eV": -8.58, "lower_mark_eV": -8.9, "upper_mark_eV": -8.3}, "Al 3p": {"electrons_per_atom": 0.7, "centre_eV": -5.21, "lower_mark_eV": -8.6, "upper_mark_eV": -2.4}, "P 3p": {"electrons_per_atom": 1.1, "centre_eV": -5.24, "lower_mark_eV": -7.5, "upper_mark_eV": -2.4}, "O 2p": {"electrons_per_atom": 5.1, "centre_eV": -2.97, "lower_mark_eV": -7.0, "upper_mark_eV": -0.6}}, "shares_within_0.3_eV_of_the_valence_band_top_percent": {"O 2p": 97, "the rest": 2}, "shares_within_0.3_eV_of_the_conduction_band_bottom_percent": {"O 2p": 2, "Al 3p": 1, "the rest": 96}, "shares_of_the_highest_filled_state_percent": {"O 2p": 97, "the rest": 2}, "shares_of_the_lowest_empty_state_percent": {"Al 3p": 1, "O 2p": 1, "the rest": 99}}, "ground_state": {"method": "r²SCAN", "program": "our DFT code", "energy_above_hull_meV_per_atom": 6, "magnetic_order": "none"}, "notes_on_the_results": {"notes": ["The highest energy at which Rb 4p holds most of the states is −8.28 eV, with no empty range between that and the next filled states.", "The rest of the states lies in shells that aren't named, such as most elements' outer s, or in no orbital, as between the atoms. At the conduction-band bottom it is so large that the named shells are a poor description. Most metals' empty p shells aren't projected on, so their neighbours' counts and shares take in part of that weight.", "The remaining notes are on the crystal's structure and ground state.", "The crystal lies 6 meV per atom above another structure of this formula, one built by analogy with a form of Tl₃Al₂P₃O₁₂, in space group Pnma."]}, "run_times": {"this_property": ["Our DFT code, r²SCAN single point with density of states (40 atoms, 48 k-points, 448-point k-mesh for the density of states): 4.8 min on 16 vCPUs (AMD EPYC)."]}}